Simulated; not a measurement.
{"formula": "Al8C3N4", "space_group": "R-3m", "property": "Bader charges", "method": {"name": "r²SCAN, with Bader's analysis of the density", "program": "our DFT code", "known_error": "In our tests on over 100 crystals, our DFT code's and VASP's mean charges of an element differed by 0.01 e in the median, and by about 0.3 e at most, in perchlorates, where our DFT code's match a calculation with all the electrons."}, "notes": ["Sites are numbered by element in the order of the structure's list, and are given only where an element's atoms differ by 0.05 e or more.", "A Bader charge is not an oxidation state: in a salt it's usually smaller, and in an alloy it also counts how the atoms share the space.", "Our own script averages the atoms' charges, and gives any maximum of the density on a bond between two like atoms of a non-metal or metalloid to those atoms.", "Electrons between the atoms, as in an electride, count as an atom's unless the density has a maximum there."], "structure": {"cell": {"a": 3.213, "c": 55.345}, "sites": [["Al", "6c", 0, 0, 0.0627], ["Al", "6c", 0, 0, 0.1501], ["Al", "6c", 0, 0, 0.2252], ["Al", "6c", 0, 0, 0.3158], ["C", "3a", 0, 0, 0], ["C", "6c", 0, 0, 0.1901], ["N", "6c", 0, 0, 0.0958], ["N", "6c", 0, 0, 0.2826]], "relaxed_in": "r²SCAN", "starting_structure": "a measured one from the Crystallography Open Database"}, "values": {"mean_charges_e": {"Al": 2.43, "C": -3.18, "N": -2.47}, "charges_of_unlike_sites_e": {"Al1": 2.47, "Al2": 2.4, "Al3": 2.45, "Al4": 2.4, "C1": -3.33, "C2": -3.1}, "mean_basin_volumes_Å3": {"Al": 4.1, "C": 19.7, "N": 18.3}}, "ground_state": {"method": "r²SCAN", "program": "our DFT code", "energy_above_hull_meV_per_atom": 115, "magnetic_order": "none"}, "run_times": {"this_property": ["Our DFT code, r²SCAN single point with Bader charges (15 atoms, 625 k-points): 7 s on 16 vCPUs (Intel Xeon)."]}}